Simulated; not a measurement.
{"formula": "CsRb2OsO4", "space_group": "I-4m2", "property": "orbital make-up of the electronic states", "method": {"name": "r²SCAN, with Löwdin's projections of the states", "program": "our DFT code", "known_error": "In our tests on 61 crystals, our DFT code and VASP agreed within 0.05 eV on a centre and 1 point on a share nine times in ten, but another choice of orbitals often changes a share by 10 to 60% of itself, and typically moves a centre by 0.1 eV, or by 0.3 for an early metal's d and 0.7 for a metal's p."}, "notes": ["Our DFT code projects the states on free atoms' orbitals, made orthogonal by Löwdin's method, and our own script averages over energy, so counts and shares are approximate.", "A shell's centre is the mean energy of the middle 80% of its filled states, over all its element's atoms, and its marks are the means around their 10% and 90% points. Its count includes its share of the bonds, so a formally empty shell has one too.", "What a shell has below the lowest energy that is counted, as in the 2s bands of N, O and F, is left out, so its count can be short.", "Energies are from the valence-band top, and states are counted down to −12 eV, or −17 for Cs 5p and Rb 4p. A shell may have gaps between its marks, so its centre is a mean and needn't be a level. Weight in a distant band can pull a mark far out, and the centre too.", "The shares of the highest filled and the lowest empty state are means over any states that are degenerate with them. Those within 0.3 eV can differ, since a flatter band nearby can outweigh that state.", "The rest of the states lies in shells that aren't named, such as most elements' outer s, or in no orbital, as between the atoms. Most metals' empty p shells aren't projected on, so their neighbours' counts and shares take in part of that weight.", "The empty d shell of Cs isn't projected on, so the other atoms' shares take in part of that weight.", "These states are calculated without spin–orbit coupling, which would split Cs 5p, Os 5d and Rb 4p.", "The remaining notes are on the crystal's structure and ground state.", "The magnetic orders were compared without spin–orbit coupling, which is strong on Os, and can change which is lowest.", "r²SCAN can choose the wrong magnetic order, or give one to a crystal that really has none."], "caution": "The crystal's structure or ground state is in some doubt; see the notes after the results.", "structure": {"cell": {"a": 6.616, "c": 7.753}, "sites": [["Cs", "2a", 0, 0, 0], ["Rb", "2b", 0, 0, 0.5], ["Rb", "2c", 0, 0.5, 0.25], ["Os", "2d", 0, 0.5, 0.75], ["O", "8h", 0.3035, 0.8035, 0.25]], "relaxed_in": "r²SCAN", "starting_structure": "a calculated one from the Alexandria database"}, "values": {"filled_shells": {"Cs 5p": {"electrons_per_atom": 5.9, "centre_eV": -8.57, "lower_mark_eV": -8.8, "upper_mark_eV": -7.4}, "Rb 4p": {"electrons_per_atom": 6.0, "centre_eV": -11.57, "lower_mark_eV": -11.9, "upper_mark_eV": -11.3}, "Os 5d": {"electrons_per_atom": 5.4, "centre_eV": -4.65, "lower_mark_eV": -6.8, "upper_mark_eV": -1.3}, "O 2p": {"electrons_per_atom": 5.0, "centre_eV": -3.71, "lower_mark_eV": -6.5, "upper_mark_eV": -1.9}}, "shares_within_0.3_eV_of_the_valence_band_top_percent": {"O 2p": 51, "Os 5d": 46, "the rest": 3}, "shares_within_0.3_eV_of_the_conduction_band_bottom_percent": {"Os 5d": 53, "O 2p": 43, "the rest": 4}, "shares_of_the_highest_filled_state_percent": {"O 2p": 52, "Os 5d": 45, "the rest": 2}, "shares_of_the_lowest_empty_state_percent": {"Os 5d": 53, "O 2p": 40, "the rest": 7}}, "ground_state": {"method": "r²SCAN", "program": "our DFT code", "energy_above_hull_meV_per_atom": 6, "magnetic_order": "antiferromagnetic", "kind_of_order_is_decided_in_this_method": false}, "notes_on_the_results": {"notes": ["The highest energy at which Cs 5p holds most of the states is −8.31 eV, and the next band begins 1.10 eV above that. The highest energy at which Rb 4p holds most of the states is −11.21 eV, and the next band begins 2.35 eV above that.", "The remaining notes are on the crystal's structure and ground state.", "The magnetic order is undecided, since the lowest states are too close to rank with confidence.", "The gap depends on the order: in r²SCAN and on the same k-points, another state, with a net moment of 1.0 μB per formula unit, has a gap that is 0.12 eV narrower.", "A distortion to a lower symmetry strains the crystal by up to 0.8% and shifts atoms by up to 0.03 Å, which is averaged out in the structure that is given.", "Without a U, the gap in r²SCAN of a compound with moments on an open d shell can be several times too narrow."]}, "run_times": {"this_property": ["Our DFT code, r²SCAN single point with density of states (16 atoms, 100 k-points, 600-point k-mesh for the density of states, spin-polarised): 75 s on 16 vCPUs (AMD EPYC)."]}}